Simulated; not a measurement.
{"formula": "AgCoRhF6", "space_group": "P312", "property": "relaxed structure and formation energy", "method": {"name": "r²SCAN+U (U = 2.3 eV on Co)", "program": "dft", "known_error": "On oxides and halides with a U in our tests, it missed measured formation enthalpies by 0.03 eV per atom and volumes by 1% on average. Its competing phases and elements may have used any of our builds. Put on one zero, their energies agreed within 0.13 meV per atom in nine of ten, but about one magnetic run in fifty ended in another state."}, "notes": ["A learned potential took the relaxation's first steps, and DFT finished it. No distortion of lower symmetry was looked for, except any that an order of spins or orbitals brings, so the crystal may be unstable against one.", "The hull is built from a list of measured and predicted phases of these elements, in the same method. Most of those were relaxed by a learned potential and then loosely by DFT, which in a few left the potential's cell as it was.", "The energies of the metals with a U, and of O₂, F₂ and Cl₂, each have a shift that is fitted to measured formation enthalpies.", "In our tests on fluorides of Cr and Co, the method favoured the metal's higher valence by about 0.2 eV per metal atom, which bears on the energy above the hull.", "The formation energy is relative to fcc Ag, Co's fitted energy, fcc Rh and F₂'s fitted energy.", "Our list of phases has no other structure of this formula, so none was compared.", "In our tests on five chlorides and bromides, the gap in r²SCAN with a U was up to 1.5 eV too narrow. We have tested no fluoride, whose gap may be several eV too narrow.", "r²SCAN+U can choose the wrong magnetic order, or give one to a crystal that really has none."], "caution": "Some of these results are doubtful; see the notes after them.", "values": {"formation_energy_eV_per_atom": -1.851, "energy_above_hull_meV_per_atom": 24, "band_gap_eV": 2.12, "gap_is_direct": false, "least_direct_gap_eV": 2.21, "density_g_per_cm3": 5.02, "volume_Å3_per_atom": 14.09, "magnetic_order": "ferromagnetic", "kind_of_order_is_decided_in_this_method": false, "net_moment_μB_per_formula_unit": 3.0, "dimensions_of_bonding": 3, "is_polar": false, "nearest_neighbours_Å": {"Rh–F": 1.99, "Co–F": 2.05, "Ag–F": 2.43}, "neighbours": {"Ag": "6 F at 2.43 Å [AgF₆ octahedron, angles 86 to 96°]", "Co": "6 F at 2.05 Å [CoF₆ octahedron, angles 79 to 96°]", "Rh": "6 F at 1.99 Å [RhF₆ octahedron, angles 82 to 94°]", "F": "1 Rh at 1.99 Å, 1 Co at 2.05 Å (Rh–F–Co 99°) and 1 Ag at 2.43 Å"}, "shortest_distances_of_other_pairs_Å": {"Co–Rh": 3.09}, "lowest_mixture_of_other_formulas": [{"formula": "Ag3RhF6", "space_group": "P2_1/c", "share_of_atoms": 0.37, "formation_energy_eV_per_atom": -1.476, "structure_is_by_analogy": true}, {"formula": "CoF2", "space_group": "P4_2/mnm", "share_of_atoms": 0.333, "formation_energy_eV_per_atom": -2.363, "structure_is_from": "the Materials Project"}, {"formula": "RhF3", "space_group": "R-3c", "share_of_atoms": 0.296, "formation_energy_eV_per_atom": -1.827, "structure_is_from": "the Materials Project"}], "energy_above_that_mixture_meV_per_atom": 24}, "structure": {"cell": {"a": 5.348, "c": 5.122}, "sites": [["Ag", "1a", 0, 0, 0], ["Co", "1d", "1/3", "2/3", 0.5], ["Rh", "1f", "2/3", "1/3", 0.5], ["F", "6l", 0.3605, 0.0088, 0.7062]], "relaxed_in": "r²SCAN+U (U = 2.3 eV on Co)", "before_relaxation": {"source": "a calculated one from the Alexandria database", "space_group": "P312", "cell": {"a": 5.428, "c": 5.185}, "sites": [["Ag", "1a", 0, 0, 0], ["Co", "1d", "1/3", "2/3", 0.5], ["Rh", "1f", "2/3", "1/3", 0.5], ["F", "6l", 0.361, 0.0068, 0.7068]]}}, "notes_on_the_results": {"notes": ["Another state ties with parallel spins, which are shown by convention.", "The lowest orders that were compared lie within 1 meV per magnetic atom of each other, so in this method the crystal would order only below about 10 K, if at all, unless other pairs of spins couple more strongly.", "Through its 6 F, Ag shares corners with 6 Co and 6 Rh. Through its 6 F, Co shares edges with 3 Rh, and corners with 6 Ag. Through its 6 F, Rh shares edges with 3 Co, and corners with 6 Ag.", "The magnetic order is undecided, since the lowest states are too close to rank with confidence.", "Occupations of the d shells' natural orbitals, out of 1 for each spin, with U = 2.3 eV on Co: Co, majority 1.00 × 5 and minority 1.00 × 2, 0.09 × 2, 0.03.", "The electrons with a U may settle in several states, and this is the lowest that a search found in this cell.", "The band gap runs from the top of the valence bands at a point near k = (0, 0, 0.2) in the majority spin to the bottom of the conduction bands at L in the other. The least direct gap within one spin lies at L. Here k is in the reciprocal axes of the conventional cell."]}, "run_times": {"relaxation_and_ground_state": ["The learned potential PET-OMat, first guess at the structure, which DFT may not use (9 atoms): 13 s on 4 vCPUs (AMD EPYC).", "r²SCAN+U single point (9 atoms, 81 k-points, spin-polarised): 25 s on 4 vCPUs (AMD EPYC).", "r²SCAN+U search for the lowest filling of the orbitals, 2 runs (9 atoms, 3×3×3 k-mesh, spin-polarised, light settings): 9 s to 1.9 min each on 4 vCPUs (AMD EPYC).", "r²SCAN+U single point, 10 runs: from 7 s (9 atoms, 4×4×4 k-mesh, light settings) to 29 s (9 atoms, 384 k-points, spin-polarised) on 4 vCPUs (AMD EPYC), summing to 3.1 min.", "r²SCAN+U single point, 2 runs (spin-polarised): 17 s (36 atoms, 16 k-points, light settings) and 39 s (18 atoms, 192 k-points) on 16 vCPUs (AMD EPYC).", "r²SCAN+U relaxation (9 atoms, 81 k-points, spin-polarised, 6 steps): 26 s on 4 vCPUs (AMD EPYC).", "r²SCAN+U single point with band energies (9 atoms, 384 k-points, bands at 65 k-points, spin-polarised): 19 s on 16 vCPUs (AMD EPYC).", "r²SCAN+U single point with band energies (9 atoms, 384 k-points, bands at 24 k-points, spin-polarised): 43 s on 4 vCPUs (AMD EPYC).", "Together these used 48 vCPU-minutes."]}}